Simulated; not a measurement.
{"material": "Al(111) on YAlO₃(100) (orthorhombic perovskite structure)", "family": "metal films on oxides and halides", "design": {"metal": "Al(111)", "substrate": "YAlO3(100)"}, "interface": "Al(111) on YAlO₃(100) (orthorhombic perovskite structure)", "metal_structure": "fcc", "model": "A clean film on a clean face, at 0 K. It is strained to a common cell with at least six of its atoms to a layer, and never to a smaller one or a multiple of that, even where the two lattices match, so it usually meets the face at many different sites. The work of adhesion is the work to part them, or twice the metal's surface energy if that is less. The contact angle follows from it by the Young–Dupré equation.", "method": "r²SCAN+rVV10 with PAW at 450 eV, in the DFT code. The learned potential PET-MAD searched for the face's reconstruction and the film's placing, and DFT relaxed the lowest that it found, with the ceramic's lower half held and the film's outer layers rigid. There is no dipole correction. Each material's crystal and surface energy, and an insulator's band edges, were calculated once beforehand, and aren't among this design's timed runs.", "check_against_measurements": {"summary": "The work of adhesion was compared with published wetting, mostly read at second hand (Harding 1970, Ogino 1973, Li 1992, Gladkikh 2015, and others). Nearly all is of liquid drops, whose works were divided by 0.78, the median ratio of the liquids' measured tensions to the calculated surface energies. On 46 pairs, changes were 0.73 J/m² off, against 0.84 for predicting none, but changes of substrate alone were no better than predicting none, and Fe, Co and Ni on silica came out about 1 J/m² too low. So the least change is supported only for a change of metal. A single contact angle, fitted to all pairs, does better, at 0.60. Pairs that reacted in the laboratory were left out, though some are allowed here, such as Ti on MgO. The angle was not scored, and the height and the barrier are unchecked. Three pairs that were found later, on Y₂O₃ and BaTiO₃, were missed by 0.4 to 0.6 J/m², and leave those figures nearly as they are. Only 16 of the listed crystals were compared, so the rest are unchecked, as are films of Sb, Bi and compounds.", "properties": {"work of adhesion": {"bar": "missed, with an error in a change of 0.73 J/m² where at most 0.45 was allowed, and 73% of signs right where 80% were needed", "least_change_taken_as_resolved": "0.8 J/m²"}}, "failed": {"a work of adhesion's change between two substrates": "an error in a change of 0.68 J/m², against a bar of 0.45 and 0.60 for predicting no change"}}, "work_of_adhesion_J_per_m2": 1.17, "work_to_part_J_per_m2": 1.17, "work_to_part_before_sides_relax_J_per_m2": 1.8, "work_to_part_by_PET_MAD_J_per_m2": 1.0, "given_back_as_sides_relax_J_per_m2": {"film": 0.25, "ceramic": 0.38}, "contact_angle_degrees": 82, "metal_surface_energy_J_per_m2": 1.03, "ceramic_surface_energy_mean_of_both_faces_J_per_m2": 1.93, "first_layer_above_highest_ceramic_atom_angstrom": 2.04, "first_layer_to_nearest_ceramic_atom": {"Al–O": {"least_angstrom": 1.84, "mean_angstrom": 2.72, "film_atoms": 11, "film_atoms_near_the_least": 4, "near_means_within_angstrom": 0.35}, "Al–Y": {"least_angstrom": 2.99, "mean_angstrom": 3.47, "film_atoms": 11, "film_atoms_near_the_least": 3, "near_means_within_angstrom": 0.35}, "Al–Al": {"least_angstrom": 3.09, "mean_angstrom": 3.6, "film_atoms": 11, "film_atoms_near_the_least": 6, "near_means_within_angstrom": 0.35}}, "in_the_top_angstrom_of_a_cell_of_the_bare_face": "4 O, 1 Y and 2 Al", "area_angstrom2": 76.1, "film_principal_strains": [0.0327, -0.0278], "angle_as_laid_between_film_shortest_in_plane_bond_and_face_shortest_repeat_degrees": 13.4, "k_mesh": [4, 3, 1], "electron_barrier_with_HSE06_edges_eV": 2.79, "ceramic_HSE06_gap_on_its_mesh_eV": 7.38, "barrier_range_over_the_middle_atoms_eV": 0.28, "barrier_definition": "The bulk's HSE06 conduction edge, lined up on the electrostatic potential at the slab's middle atoms, less the slab's r²SCAN+rVV10 Fermi level. The range is the span of those atoms' line-ups. That span is between single sites of a thin, relaxed slab, and isn't the mean's error. In 173 test designs the innermost atoms alone moved the mean by at most about 0.25 eV.", "bulk_HSE06_and_r2SCAN_edges_seconds_on_16_CPUs": 37, "crystals": ["YAlO₃ is indexed in Pnma, with a = 5.310 Å, b = 7.362 Å, c = 5.168 Å, as DFT relaxed it. It started from the Materials Project's entry mp-3792, which PET-MAD relaxed first."], "structure_relaxed_by_PET_MAD": {"cell_angstrom": [[-7.362, 0.0, 0.0], [0.0, -10.337, 0.0], [0.0, 0.0, 30.177]], "elements": ["O", "O", "O", "O", "Y", "Y", "O", "O", "Al", "Al", "Al", "Al", "O", "O", "Y", "Y", "O", "O", "O", "O", "O", "O", "O", "O", "Y", "Y", "O", "O", "Al", "Al", "Al", "Al", "O", "O", "Y", "Y", "O", "O", "O", "O", "O", "O", "O", "O", "Y", "Y", "O", "O", "Al", "Al", "Al", "Al", "O", "O", "Y", "Y", "O", "O", "O", "O", "O", "O", "O", "O", "Y", "Y", "O", "O", "Al", "Al", "Al", "Al", "O", "O", "Y", "Y", "O", "O", "O", "O", "Al", "Al", "Al", "Al", "Al", "Al", "Al", "Al", "Al", "Al", "Al", "Al", "Al", "Al", "Al", "Al", "Al", "Al", "Al", "Al", "Al", "Al", "Al", "Al", "Al", "Al", "Al", "Al", "Al", "Al", "Al", "Al", "Al", "Al", "Al", "Al", "Al", "Al", "Al", "Al", "Al", "Al", "Al", "Al"], "positions_angstrom": [[-7.246, -3.524, 5.5], [-7.246, -8.692, 5.5], [-3.8, -3.524, 5.5], [-3.8, -8.693, 5.5], [-1.842, -2.726, 6.146], [-1.842, -7.895, 6.146], [-5.522, -0.428, 6.19], [-5.522, -5.597, 6.19], [-7.26, -5.041, 6.499], [-7.26, -10.21, 6.499], [-3.785, -5.041, 6.499], [-3.785, -10.21, 6.499], [-1.841, -4.952, 6.425], [-1.841, -10.12, 6.425], [-5.522, -2.613, 6.552], [-5.522, -7.782, 6.552], [-3.39, -1.499, 7.439], [-3.39, -6.668, 7.439], [-0.292, -1.499, 7.439], [-0.292, -6.668, 7.439], [-4.002, -4.132, 8.054], [-4.002, -9.301, 8.054], [-7.042, -4.132, 8.054], [-7.042, -9.301, 8.054], [-1.841, -0.115, 8.748], [-1.841, -5.284, 8.748], [-5.522, -2.137, 8.93], [-5.522, -7.305, 8.93], [-7.33, -2.571, 9.038], [-7.33, -7.74, 9.038], [-3.714, -2.571, 9.038], [-3.714, -7.74, 9.038], [-1.841, -2.997, 9.087], [-1.841, -8.166, 9.087], [-5.522, -5.116, 9.427], [-5.522, -10.284, 9.427], [-0.323, -1.067, 10.169], [-0.323, -6.236, 10.169], [-3.358, -1.067, 10.169], [-3.358, -6.236, 10.169], [-7.055, -3.644, 10.702], [-7.055, -8.809, 10.715], [-3.993, -3.642, 10.711], [-3.992, -8.812, 10.718], [-1.84, -2.546, 11.363], [-1.833, -7.705, 11.369], [-5.522, -0.429, 11.679], [-5.518, -5.612, 11.666], [0.003, -5.188, 11.765], [-0.012, -10.352, 11.776], [-3.675, -5.196, 11.759], [-3.672, -10.363, 11.76], [-1.84, -4.751, 11.9], [-1.845, -9.902, 11.923], [-5.538, -2.672, 12.068], [-5.519, -7.848, 12.092], [-3.358, -1.566, 12.793], [-3.362, -6.743, 12.794], [-0.339, -1.558, 12.793], [-0.309, -6.728, 12.805], [-4.008, -4.169, 13.468], [-3.994, -9.344, 13.519], [-7.029, -4.155, 13.451], [-7.026, -9.321, 13.49], [-1.878, -0.017, 14.174], [-1.808, -5.216, 14.137], [-5.554, -2.246, 14.349], [-5.499, -7.42, 14.4], [-0.098, -2.536, 14.325], [-0.054, -7.684, 14.355], [-3.596, -2.567, 14.298], [-3.58, -7.709, 14.342], [-1.842, -3.069, 14.522], [-1.811, -8.188, 14.532], [-5.478, -5.212, 14.937], [-5.539, -0.083, 14.932], [-0.307, -1.036, 15.408], [-0.178, -6.145, 15.416], [-3.492, -1.168, 15.439], [-3.373, -6.239, 15.411], [-7.574, -5.911, 17.273], [-11.755, -4.296, 17.836], [-9.194, -3.676, 17.766], [-7.858, -8.592, 17.801], [-5.349, -7.472, 17.828], [-10.291, -6.416, 17.203], [-8.079, -11.302, 17.22], [-5.663, -10.339, 18.006], [-10.506, -9.157, 17.744], [-6.613, -13.477, 17.7], [-10.828, -11.823, 17.261], [-8.72, -5.295, 20.037], [-6.036, -4.351, 20.079], [-10.662, -3.355, 20.108], [-9.392, -8.088, 20.056], [-6.758, -7.13, 20.082], [-11.388, -6.194, 19.993], [-10.065, -10.918, 19.989], [-7.401, -10.028, 20.11], [-12.056, -8.984, 20.124], [-8.032, -12.781, 20.026], [-5.335, -11.907, 20.122], [-10.324, -4.978, 22.374], [-7.647, -4.039, 22.374], [-4.969, -3.099, 22.374], [-10.993, -7.798, 22.374], [-8.316, -6.858, 22.374], [-5.639, -5.918, 22.374], [-11.662, -10.617, 22.374], [-8.985, -9.677, 22.374], [-6.308, -8.737, 22.374], [-9.654, -12.496, 22.374], [-6.977, -11.556, 22.374], [-7.2, -5.605, 24.677], [-11.885, -4.665, 24.677], [-9.208, -3.726, 24.677], [-7.87, -8.424, 24.677], [-5.192, -7.484, 24.677], [-9.878, -6.545, 24.677], [-8.539, -11.243, 24.677], [-5.862, -10.304, 24.677], [-10.547, -9.364, 24.677], [-6.531, -13.123, 24.677], [-11.216, -12.183, 24.677]]}, "structure_relaxed_by_DFT": {"cell_angstrom": [[-7.362, 0.0, 0.0], [0.0, -10.337, 0.0], [0.0, 0.0, 30.177]], "elements": ["O", "O", "O", "O", "Y", "Y", "O", "O", "Al", "Al", "Al", "Al", "O", "O", "Y", "Y", "O", "O", "O", "O", "O", "O", "O", "O", "Y", "Y", "O", "O", "Al", "Al", "Al", "Al", "O", "O", "Y", "Y", "O", "O", "O", "O", "O", "O", "O", "O", "Y", "Y", "O", "O", "Al", "Al", "Al", "Al", "O", "O", "Y", "Y", "O", "O", "O", "O", "O", "O", "O", "O", "Y", "Y", "O", "O", "Al", "Al", "Al", "Al", "O", "O", "Y", "Y", "O", "O", "O", "O", "Al", "Al", "Al", "Al", "Al", "Al", "Al", "Al", "Al", "Al", "Al", "Al", "Al", "Al", "Al", "Al", "Al", "Al", "Al", "Al", "Al", "Al", "Al", "Al", "Al", "Al", "Al", "Al", "Al", "Al", "Al", "Al", "Al", "Al", "Al", "Al", "Al", "Al", "Al", "Al", "Al", "Al", "Al", "Al"], "positions_angstrom": [[-7.246, -3.524, 5.5], [-7.246, -8.692, 5.5], [-3.8, -3.524, 5.5], [-3.8, -8.693, 5.5], [-1.842, -2.726, 6.146], [-1.842, -7.895, 6.146], [-5.522, -0.428, 6.19], [-5.522, -5.597, 6.19], [-7.26, -5.041, 6.499], [-7.26, -10.21, 6.499], [-3.785, -5.041, 6.499], [-3.785, -10.21, 6.499], [-1.841, -4.952, 6.425], [-1.841, -10.12, 6.425], [-5.522, -2.613, 6.552], [-5.522, -7.782, 6.552], [-3.39, -1.499, 7.439], [-3.39, -6.668, 7.439], [-0.292, -1.499, 7.439], [-0.292, -6.668, 7.439], [-4.002, -4.132, 8.054], [-4.002, -9.301, 8.054], [-7.042, -4.132, 8.054], [-7.042, -9.301, 8.054], [-1.841, -0.115, 8.748], [-1.841, -5.284, 8.748], [-5.522, -2.137, 8.93], [-5.522, -7.305, 8.93], [-7.33, -2.571, 9.038], [-7.33, -7.74, 9.038], [-3.714, -2.571, 9.038], [-3.714, -7.74, 9.038], [-1.841, -2.997, 9.087], [-1.841, -8.166, 9.087], [-5.522, -5.116, 9.427], [-5.522, -10.284, 9.427], [-0.323, -1.067, 10.169], [-0.323, -6.236, 10.169], [-3.358, -1.067, 10.169], [-3.358, -6.236, 10.169], [-7.055, -3.64, 10.663], [-7.053, -8.804, 10.679], [-3.996, -3.636, 10.672], [-3.995, -8.807, 10.679], [-1.84, -2.536, 11.392], [-1.831, -7.697, 11.406], [-5.525, -0.416, 11.649], [-5.518, -5.595, 11.639], [0.004, -5.17, 11.758], [-0.013, -10.33, 11.777], [-3.676, -5.173, 11.75], [-3.675, -10.338, 11.758], [-1.84, -4.746, 11.853], [-1.846, -9.897, 11.88], [-5.549, -2.652, 12.04], [-5.522, -7.832, 12.069], [-3.374, -1.542, 12.763], [-3.377, -6.713, 12.769], [-0.333, -1.534, 12.776], [-0.284, -6.708, 12.781], [-4.013, -4.147, 13.39], [-4.0, -9.328, 13.434], [-7.03, -4.133, 13.379], [-7.017, -9.304, 13.417], [-1.889, -0.001, 14.174], [-1.802, -5.206, 14.12], [-5.563, -2.229, 14.284], [-5.487, -7.403, 14.339], [-0.098, -2.524, 14.308], [-0.043, -7.68, 14.34], [-3.611, -2.554, 14.246], [-3.582, -7.699, 14.307], [-1.852, -3.052, 14.405], [-1.81, -8.16, 14.375], [-5.476, -5.19, 14.838], [-5.546, -0.047, 14.859], [-0.337, -1.044, 15.401], [-0.157, -6.13, 15.375], [-3.519, -1.195, 15.419], [-3.333, -6.255, 15.4], [-7.448, -5.83, 17.218], [-11.775, -4.412, 17.686], [-9.178, -3.68, 17.575], [-7.86, -8.577, 17.5], [-5.286, -7.524, 17.643], [-10.164, -6.48, 17.165], [-8.189, -11.307, 17.202], [-5.695, -10.289, 17.848], [-10.516, -9.224, 17.507], [-6.525, -13.398, 17.469], [-10.997, -11.984, 17.202], [-8.758, -5.345, 19.777], [-6.097, -4.4, 19.815], [-10.674, -3.373, 19.881], [-9.414, -8.108, 19.803], [-6.774, -7.174, 19.833], [-11.408, -6.232, 19.799], [-10.06, -10.949, 19.719], [-7.445, -10.038, 19.84], [-12.058, -9.01, 19.907], [-8.021, -12.793, 19.79], [-5.343, -11.933, 19.879], [-10.311, -5.011, 22.111], [-7.634, -4.071, 22.111], [-4.956, -3.131, 22.111], [-10.98, -7.83, 22.111], [-8.303, -6.89, 22.111], [-5.626, -5.951, 22.111], [-11.649, -10.649, 22.111], [-8.972, -9.71, 22.111], [-6.295, -8.77, 22.111], [-9.641, -12.529, 22.111], [-6.964, -11.589, 22.111], [-7.187, -5.637, 24.414], [-11.872, -4.698, 24.414], [-9.195, -3.758, 24.414], [-7.857, -8.456, 24.414], [-5.18, -7.517, 24.414], [-9.864, -6.577, 24.414], [-8.526, -11.276, 24.414], [-5.849, -10.336, 24.414], [-10.534, -9.396, 24.414], [-6.518, -13.155, 24.414], [-11.203, -12.215, 24.414]]}, "run_times": ["search of a film's placings with PET-MAD (124 atoms): 126 s on 16 vCPUs (AMD EPYC).", "r²SCAN+rVV10 relaxation of a slab, 5 runs (44 to 124 atoms): 31 to 398 s each on 16 vCPUs (AMD EPYC, Intel Xeon).", "r²SCAN+rVV10 levels of a slab (124 atoms): 54 s on 16 vCPUs (AMD EPYC)."]}